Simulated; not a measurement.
{"formula": "Pb2ZrTiO6", "space_group": "P4mm", "property": "spontaneous polarisation and its reversal", "method": {"name": "r²SCAN, by the Berry phase along a path from a relaxed non-polar structure, at 0 K", "program": "The DFT code, with our own scripts for that structure, the path, the branch and the barrier", "known_error": "In our tests on 22 ferroelectric phases, the polarisation at 0 K was typically 28% from the one measured at finite temperature and usually too high, by half or more in all five with barriers under 5 meV per atom. At worst it was 6.6 times the measured one in SrBi₂Ta₂O₉ and 3.5 times in Sn₂P₂S₆, or 1.9 and 2.3 times other published values, which we took up only after seeing those misses. No measurement tests the barrier or the field."}, "notes": ["The polarisation is the change from the reference, a non-polar structure halfway to the reversed crystal, on the one branch that the Berry phase follows over 7 points of a path from there to the crystal, which are interpolated and not relaxed. It is the charge that this route carries, and one that moves other atoms, or turns whole molecules, can give another size or the opposite sign.", "The reference was relaxed with its symmetry held, and is given with its own axes, origin and order of sites.", "The shifts of the crystal's sites run from the reference to the crystal, and are measured from the mean of the O atoms.", "The reference is the top of the path. Another route could be easier.", "The ideal field comes from the path's steepest slope of the energy against the polarisation, with the whole crystal turning over at once. Real crystals switch at far lower fields, by moving the walls between domains, if they don't break down first.", "Where a cation has a lone pair, as Pb, Bi and Sn can, r²SCAN can greatly overstate the polar distortion, as it did in PbTiO₃ and Sn₂P₂S₆.", "The values leave out spin–orbit coupling.", "The remaining notes are on the crystal's structure and ground state.", "The gap in r²SCAN is typically 20 to 30% too narrow, by our tests.", "With spin–orbit coupling a gap in r²SCAN is usually too narrow, so it needn't be nearer the real one than the gap without."], "values": {"spontaneous_polarisation_μC_per_cm2": 91.7, "switching_barrier_upper_bound_meV_per_atom": 49.5, "polar_well_depth_upper_bound_meV_per_atom": 49.5, "ideal_switching_field_upper_bound_MV_per_cm": 9.7, "its_components_along_the_axes_μC_per_cm2": {"c": 91.7}, "quanta_between_branches_μC_per_cm2": {"c": 50.3}, "shifts_along_the_polarisation_Å": {"Pb": 0.61, "Zr": 0.34, "Ti": 0.38, "O1": 0.15, "O2": -0.04, "O3": -0.03}, "reference_band_gap_eV": 2.67, "reference_energy_above_the_crystal_meV_per_atom": 49.5, "reference_structure": {"space_group": "P4/mmm", "cell": {"a": 5.705, "c": 4.076}, "sites": [["Pb", "2e", 0, 0.5, 0.5], ["Zr", "1a", 0, 0, 0], ["Ti", "1c", 0.5, 0.5, 0], ["O", "1b", 0, 0, 0.5], ["O", "1d", 0.5, 0.5, 0.5], ["O", "4j", 0.2584, 0.2584, 0]]}}, "measured": ["Measured on PbZr0.5Ti0.5O3 (alloy): spontaneous polarisation 35.7 μC/cm² (film, on platinum, annealed at 700 C)."], "structure": {"cell": {"a": 5.646, "c": 4.325}, "sites": [["Pb", "2c", 0.5, 0, 0], ["Zr", "1a", 0, 0, 0.4384], ["Ti", "1b", 0.5, 0.5, 0.4485], ["O", "1a", 0, 0, 0.8946], ["O", "1b", 0.5, 0.5, 0.8513], ["O", "4d", 0.2583, 0.2583, 0.3535]], "relaxed_in": "r²SCAN", "starting_structure": "a calculated one from the Materials Project"}, "ground_state": {"method": "r²SCAN", "program": "dft", "energy_above_hull_meV_per_atom": 21, "magnetic_order": "none"}, "notes_on_the_results": {"notes": ["The path has a gap at every point that was calculated."]}, "run_times": {"this_property": ["r²SCAN relaxation (10 atoms, 72 k-points, 7 steps): 43 s on 4 vCPUs (Intel Xeon).", "r²SCAN single point (10 atoms, 300 k-points): 7 s on 4 vCPUs (AMD EPYC).", "r²SCAN single point with band energies, 2 runs (10 atoms, 72 k-points): 5 s (bands at 26 k-points) and 8 s (bands at 67 k-points) on 4 vCPUs (AMD EPYC).", "r²SCAN single point with Berry-phase polarisation, 7 runs (10 atoms, 150 k-points): 10 to 41 s each on 4 vCPUs, summing to 2.1 min.", "Together these used 13 vCPU-minutes."]}}